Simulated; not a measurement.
{"formula": "Cr3P", "space_group": "Pm-3n", "property": "altermagnetism and spin splitting", "method": {"name": "r²SCAN", "program": "dft", "known_error": "Its classing of a given order agreed with a second analysis for all 137 antiferromagnets in our tests, so it is as sure as the calculated order and structure."}, "notes": ["The remaining notes are on the crystal's structure and ground state.", "r²SCAN puts the magnetic metals Cr, Fe and Co too low in energy beside many of their compounds, so one that has been made can seem unstable, most of all where that element is among its competing phases."], "caution": "The crystal's structure or ground state is in some doubt; see the notes after the results.", "structure": {"cell": {"a": 4.425}, "sites": [["Cr", "6c", 0.25, 0, 0.5], ["P", "2a", 0, 0, 0]], "relaxed_in": "r²SCAN", "starting_structure": "a calculated one from the Alexandria database"}, "values": {"is_altermagnet": false, "largest_spin_moment_within_a_sphere_μB": 0.29}, "ground_state": {"method": "r²SCAN", "program": "dft", "energy_above_hull_meV_per_atom": 128, "magnetic_order": "antiferromagnetic", "kind_of_order_is_decided_in_this_method": false}, "notes_on_the_results": {"notes": ["In the calculated order, spins are opposed in all of the Cr–Cr pairs at 2.21 Å and in half at 2.71 Å. The real crystal's pattern can be another.", "It isn't an altermagnet, since an inversion takes one spin's atoms to the other's, which makes the two spins' bands the same at every k-point. None of the orders that were searched is one.", "The remaining notes are on the crystal's structure and ground state.", "Another structure of this formula, one built by analogy with a form of V₃P, in space group P4_2/n, lies 84 meV per atom below the crystal.", "Another structure of this formula, one from the Materials Project in space group I-4, lies 79 meV per atom below the crystal.", "The magnetic order is undecided, since the lowest states are too close to rank with confidence. DFT often gives a metal weak moments that the real one lacks, so this one's may not be real."]}}